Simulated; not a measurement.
{"formula": "V3Pd", "space_group": "Pm-3n", "property": "electric field gradients and quadrupole couplings", "method": {"name": "r²SCAN", "program": "dft", "known_error": "In our tests on 74 crystals, none a known magnet or with a U, 83 quadrupole couplings lay typically 10% from the measured ones, but small ones can be far off, and in four salts with nearly degenerate d orbitals Fe's Mössbauer splittings were mostly 1.6 to 3 times too large."}, "notes": ["The gradients are for atoms at rest. Vzz is the tensor's principal value of largest size. A coupling is the size of eQVzz/h, for the isotope's tabulated quadrupole moment Q (Stone, IAEA, INDC(NDS)-0833, 2021).", "The remaining notes are on the crystal's structure and ground state.", "r²SCAN can give a metal moments that are too large, or that the real one lacks, and can choose the wrong order."], "caution": "Some of these results are doubtful; see the notes after them.", "structure": {"cell": {"a": 4.799}, "sites": [["V", "6c", 0.25, 0, 0.5], ["Pd", "2a", 0, 0, 0]], "relaxed_in": "r²SCAN", "starting_structure": "a measured one from the Crystallography Open Database"}, "values": {"sites": {"V": {"Vzz_1e21_V_per_m2": 1.23, "asymmetry": 0.04, "Vzz_axis": "towards a neighbouring V", "isotope": "51V", "quadrupole_coupling_size_MHz": 1.55, "highest_NQR_line_MHz": 0.332}, "Pd": {"Vzz_1e21_V_per_m2": null}}}, "ground_state": {"method": "r²SCAN", "program": "dft", "energy_above_hull_meV_per_atom": 4, "magnetic_order": "antiferromagnetic"}, "notes_on_the_results": {"notes": ["In 10²¹ V/m², Vzz comes out as +0.22 (asymmetry 0.92) at Pd. That isn't given as a value, since it's what is left of large parts that cancel, on which our codes have disagreed.", "By Löwdin's projections, V's d orbitals hold 3.96 electrons, and dxy + dx²−y² − (dxz + dyz)/2 − dz² is −0.37, with z along the axis of Vzz. These counts move charge from anions to cations, so they compare only between sites with like neighbours, and to about 0.03 electron. A positive imbalance makes Vzz more positive, but uneven p orbitals, which aren't counted, often outweigh it.", "The gradients are those of the magnetic state, whose order, uneven filling of the orbitals or slight distortion can give a site a gradient or an asymmetry that the structure's symmetry forbids. Where it makes a site's atoms differ, the largest is given. Vzz runs from +1.03 to +1.23 at V. An NQR line leaves out the hyperfine field of that order, which would split it.", "Where the asymmetry is near 1, Vzz's sign and axis say little.", "The remaining notes are on the crystal's structure and ground state.", "Learned potentials relaxed some other structures of this formula and put them higher, and DFT didn't calculate them, so one may still be lower."]}, "run_times": {"this_property": ["r²SCAN single point with electric field gradients, 2 runs (8 atoms, spin-polarised): 2.3 min (1,764 k-points) and 3.1 min (3,564 k-points) on 16 vCPUs (AMD EPYC).", "r²SCAN single point (8 atoms, 864 k-points, spin-polarised): 42 s on 16 vCPUs (AMD EPYC).", "Together these used 97 vCPU-minutes."]}}